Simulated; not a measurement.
{"material": "P6/mmm TaB₂(10-11) on I4₁/amd Mo₂N(100)", "family": "joints between two conductors", "design": {"substrate": "Mo2N", "film": "TaB2", "fit": 1}, "method": "One abrupt interface between two stoichiometric slabs in vacuum, at 0 K, with the film strained to the substrate. Indices are on the axes of each space group's standard setting. Each crystal was relaxed beforehand in r²SCAN+rVV10 in VASP. The learned potential PET-MAD ranked its faces and endings, and with D3 chose the arrangement, and but for magnetic metals and some other magnets set the film's thinning and inner displacements and each slab's far face, which DFT holds as they are. r²SCAN+rVV10 in our DFT code (PAW, 480 eV, dipole correction) relaxed up to 6 Å on each side of the interface, and the same atoms of each slab alone, for up to three pairs of endings. The values are those of the pair with the highest work of separation less the cost of its two cuts, which is the potential's less what the bare slabs gain in DFT.", "check_against_measurements": {"summary": "The works were compared with published values for 30 pairs. The 6 pairs of solid elements, whose values rest on estimated surface energies, were 0.27 J/m² off (root mean square), but the 24 of a metal on a carbide, nitride or boride, mostly measured as liquid drops and then raised by 28% (the median by which the solid metals' calculated surface energies exceed their liquids' measured surface tensions), were 1.3 J/m² too high on average, and their differences hardly beat predicting none (1.15 against 1.26 J/m²). The work functions of 41 faces, nearly all of elements, were 0.31 eV off, and 0.11 eV too low on average. Works between other compounds, and the distance, are unchecked. About a fifth of the library was added after this comparison: most of its magnets, ordered alloys and semimetals, every crystal of over 24 atoms, and those with Pr, Nd or a noble gas.", "properties": {"work of separation": {"bar": "missed, with an error in a change of 1.18 J/m², against a bar of 0.45 and 1.44 for predicting no change", "least_change_taken_as_resolved": "1.45 J/m²"}, "contact potential": {"bar": "missed, with an error in a change of 0.41 eV, against a bar of 0.30 and 0.82 for predicting no change", "least_change_taken_as_resolved": "0.45 eV"}}}, "warnings": ["Nothing tests how far the two crystals would react in time, or whether this interface could be grown. Other faces, endings or oxygen contents can give very different values."], "substrate": {"formula": "Mo2N", "space_group": "I4_1/amd", "lattice_lengths_A": [4.255, 4.255, 7.913], "face": "(100)", "cells_in_the_ending": 1, "outer_planes_before_relaxing": "Mo₄N₂, Mo₄N₂ at 2.1 Å", "on_the_relaxed_bare_face": "each element's outermost atom lies at a depth of 0.0 Å for N and 0.2 Å for Mo", "bare_work_function_eV": 4.03}, "film": {"formula": "TaB2", "space_group": "P6/mmm", "lattice_lengths_A": [3.082, 3.082, 3.31], "face": "(10-11)", "cells_in_the_ending": 1, "outer_planes_before_relaxing": "B, Ta at 0.3 Å, B at 0.7 Å, B at 2.1 Å", "on_the_relaxed_bare_face": "each element's outermost atom lies at a depth of 0.0 Å for B and 0.4 Å for Ta", "note": "The lattice lengths are the unstrained crystal's, and the bare levels the strained film's.", "bare_work_function_eV": 4.5}, "fit": "5 cells of TaB₂(10-11) on 2 of Mo₂N(100), with [10-1-2] along [010], in 67.3 Å² and 162 atoms; the film is strained by +2.7% and +0.1% in the plane and −0.4% along its normal", "values": {"work_of_separation_J_per_m2": 3.11, "shortest_distance_across_A": 2.19, "contact_potential_eV": 0.47}, "standard_errors": {}, "definitions": {"work_of_separation_J_per_m2": "The energy to part the interface into two relaxed slabs, with the film still strained.", "shortest_distance_across_A": "The shortest distance between an atom of the substrate and one of the film.", "contact_potential_eV": "The film's work function less the substrate's, on the bare faces that join."}, "search": ["the learned potential PET-MAD, with D3's dispersion, relaxed 32 placings, and has a work of separation of 3.42 J/m² for this one", "Mo₂N ends, before relaxing and in one cell of its face, in Mo₄N₂, Mo₄N₂ at 2.1 Å", "TaB₂ ends, before relaxing and in one cell of its face, in B, Ta at 0.3 Å, B at 0.7 Å, B at 2.1 Å"], "other_endings": [], "bonding": "shortest distance across 2.19 Å (B–Mo, the film's atom first); contacts within 1.17 times their covalent radii and 0.7 Å of both atoms' shortest: B–Mo 16.3 per nm² at 2.19–2.75 Å, Ta–N 3.0 per nm² at 2.23–2.48 Å, Ta–Mo 8.9 per nm² at 2.72–2.98 Å", "structure": {"cell_A": [[-8.51, 0.0, 0.0], [-4.255, -7.913, 0.0], [0.0, 0.0, 38.4]], "symbols": "Mo Mo Mo Mo N N Mo Mo Mo Mo N N Mo Mo Mo Mo N N Mo Mo Mo Mo N N Mo Mo Mo Mo N N Mo Mo Mo Mo N N Mo Mo Mo Mo N N Mo Mo Mo Mo N N Mo Mo Mo Mo N N Mo Mo Mo Mo N N Mo Mo Mo Mo N N Mo Mo Mo Mo N N B Ta B B Ta B B Ta B B Ta B B Ta B B Ta B B Ta B B Ta B B Ta B B Ta B B Ta B B Ta B B Ta B B Ta B B Ta B B Ta B B Ta B B Ta B B Ta B B Ta B B Ta B B Ta B B Ta B B Ta B B Ta B B Ta B B Ta B B Ta B B Ta B B Ta B", "substrate_atoms": 72, "positions_from_the_learned_potential_A": [[-6.38, -1.94, 7.59], [-4.26, -0.05, 7.6], [-4.25, -4.12, 7.7], [-6.38, -5.78, 7.7], [-8.51, -2.15, 7.3], [-6.38, -7.76, 7.3], [-4.25, -6.16, 9.69], [-6.38, -3.73, 9.69], [-6.38, -0.08, 9.55], [-8.51, -1.91, 9.55], [-6.38, -5.87, 9.69], [-8.51, -4.03, 9.68], [-6.38, -2.11, 11.79], [-8.51, -7.78, 11.79], [-4.25, -4.06, 11.79], [-6.38, -5.84, 11.79], [-8.52, -1.96, 11.7], [-2.13, -0.02, 11.7], [-4.26, -6.11, 13.86], [-6.38, -3.79, 13.84], [-6.38, -0.09, 13.86], [-8.51, -1.87, 13.88], [-6.39, -5.9, 13.95], [-8.51, -3.98, 13.84], [-6.4, -2.08, 15.88], [-8.51, -7.72, 16.09], [-4.25, -3.92, 15.94], [-6.42, -5.79, 16.07], [-8.53, -1.89, 16.05], [-6.4, -7.91, 15.97], [-4.2, -5.9, 18.14], [-6.36, -3.56, 18.06], [-6.22, -0.37, 18.14], [-8.57, -1.62, 18.29], [-6.52, -5.59, 18.28], [-8.48, -3.68, 17.98], [-2.13, -1.94, 7.59], [-8.51, -0.05, 7.6], [-8.51, -4.12, 7.7], [-10.64, -5.78, 7.7], [-4.26, -2.15, 7.3], [-10.64, -7.76, 7.3], [-8.51, -6.16, 9.69], [-2.13, -3.73, 9.69], [-2.12, -0.08, 9.55], [-4.26, -1.91, 9.55], [-10.64, -5.87, 9.69], [-4.26, -4.03, 9.68], [-2.13, -2.11, 11.79], [-4.25, -7.78, 11.79], [-8.51, -4.06, 11.79], [-10.64, -5.84, 11.79], [-4.26, -1.96, 11.7], [-6.38, -0.02, 11.7], [-8.51, -6.09, 13.89], [-2.12, -3.8, 13.9], [-2.11, -0.07, 13.87], [-4.25, -1.96, 13.91], [-10.65, -5.91, 13.91], [-4.25, -4.04, 13.82], [-2.13, -2.09, 15.98], [-4.26, -7.7, 16.07], [-8.51, -4.01, 15.98], [-10.65, -5.86, 16.02], [-4.25, -1.86, 16.06], [-6.39, -0.01, 16.02], [-8.63, -5.82, 18.05], [-10.56, -3.97, 17.9], [-6.33, -7.58, 18.01], [-4.1, -1.93, 18.49], [-10.72, -6.18, 18.2], [-4.2, -3.89, 17.93], [-8.53, -2.14, 31.1], [-6.74, -3.72, 30.7], [-9.18, -3.72, 30.83], [-10.29, -3.72, 29.07], [-8.47, -2.14, 28.71], [-2.37, -2.14, 28.4], [-7.77, -3.72, 27.01], [-10.18, -3.72, 26.67], [-8.34, -2.14, 26.33], [-9.45, -2.14, 24.95], [-7.6, -3.72, 24.62], [-10.02, -3.72, 24.28], [-6.88, -2.14, 22.89], [-9.29, -2.13, 22.58], [-7.44, -3.74, 22.22], [-8.57, -3.74, 20.86], [-6.73, -2.13, 20.52], [-9.15, -2.22, 20.28], [-4.28, -3.72, 31.1], [-11.0, -5.3, 30.7], [-4.93, -5.3, 30.83], [-6.03, -5.3, 29.07], [-4.21, -3.72, 28.71], [-6.63, -3.72, 28.4], [-3.52, -5.3, 27.01], [-5.93, -5.3, 26.67], [-4.08, -3.72, 26.33], [-5.2, -3.72, 24.95], [-3.34, -5.31, 24.6], [-5.75, -5.31, 24.25], [-2.64, -3.73, 22.92], [-5.03, -3.73, 22.54], [-3.23, -5.31, 22.18], [-4.33, -5.29, 20.67], [-2.52, -3.68, 20.64], [-4.94, -3.66, 20.17], [-4.28, -6.89, 31.1], [-6.74, -0.56, 30.7], [-0.67, -0.56, 30.83], [-1.78, -0.55, 29.07], [-4.21, -6.89, 28.71], [-6.63, -6.89, 28.4], [-7.77, -0.56, 27.01], [-1.67, -0.56, 26.67], [-4.08, -6.89, 26.33], [-5.2, -6.89, 24.95], [-7.61, -0.55, 24.6], [-1.5, -0.55, 24.26], [-11.15, -6.88, 22.87], [-5.04, -6.89, 22.49], [-7.45, -0.55, 22.17], [-8.57, -0.61, 20.76], [-10.99, -6.83, 20.46], [-4.91, -7.04, 20.0], [-8.53, -5.3, 31.1], [-6.74, -6.89, 30.7], [-9.18, -6.89, 30.83], [-10.29, -6.88, 29.07], [-8.47, -5.3, 28.71], [-10.88, -5.3, 28.4], [-7.77, -6.89, 27.01], [-10.18, -6.89, 26.67], [-8.34, -5.3, 26.33], [-9.45, -5.3, 24.95], [-7.61, -6.89, 24.61], [-10.02, -6.89, 24.26], [-6.88, -5.31, 22.88], [-9.3, -5.32, 22.58], [-7.46, -6.88, 22.19], [-8.58, -6.86, 20.77], [-6.74, -5.34, 20.46], [-9.14, -5.24, 20.25], [-4.28, -0.56, 31.1], [-2.49, -2.14, 30.7], [-4.93, -2.14, 30.83], [-6.03, -2.14, 29.07], [-4.21, -0.56, 28.71], [-6.63, -0.55, 28.4], [-3.52, -2.14, 27.01], [-5.93, -2.14, 26.67], [-4.08, -0.56, 26.33], [-5.2, -0.56, 24.95], [-3.35, -2.13, 24.62], [-5.76, -2.14, 24.26], [-2.63, -0.55, 22.9], [-5.04, -0.54, 22.53], [-3.22, -2.13, 22.23], [-4.33, -2.11, 20.82], [-2.48, -0.62, 20.55], [-4.91, -0.5, 20.08]], "relaxed_positions_A": [[-6.38, -1.94, 7.59], [-4.26, -0.05, 7.6], [-4.25, -4.12, 7.7], [-6.38, -5.78, 7.7], [-8.51, -2.15, 7.3], [-6.38, -7.76, 7.3], [-4.25, -6.16, 9.69], [-6.38, -3.73, 9.69], [-6.38, -0.08, 9.55], [-8.51, -1.91, 9.55], [-6.38, -5.87, 9.69], [-8.51, -4.03, 9.68], [-6.38, -2.11, 11.79], [-8.51, -7.78, 11.79], [-4.25, -4.06, 11.79], [-6.38, -5.84, 11.79], [-8.52, -1.96, 11.7], [-2.13, -0.02, 11.7], [-4.25, -6.05, 13.88], [-6.38, -3.79, 13.87], [-6.37, -0.05, 13.88], [-8.52, -1.85, 13.89], [-6.39, -5.88, 13.94], [-8.5, -3.94, 13.84], [-6.38, -2.07, 15.93], [-8.53, -7.78, 16.07], [-4.29, -4.04, 15.99], [-6.43, -5.82, 16.05], [-8.51, -1.92, 16.04], [-6.38, -7.93, 16.01], [-4.18, -5.97, 18.18], [-6.34, -3.65, 18.07], [-6.28, -0.38, 18.2], [-8.54, -1.67, 18.26], [-6.53, -5.67, 18.29], [-8.5, -3.7, 17.98], [-2.13, -1.94, 7.59], [-8.51, -0.05, 7.6], [-8.51, -4.12, 7.7], [-10.64, -5.78, 7.7], [-4.26, -2.15, 7.3], [-10.64, -7.76, 7.3], [-8.51, -6.16, 9.69], [-2.13, -3.73, 9.69], [-2.12, -0.08, 9.55], [-4.26, -1.91, 9.55], [-10.64, -5.87, 9.69], [-4.26, -4.03, 9.68], [-2.13, -2.11, 11.79], [-4.25, -7.78, 11.79], [-8.51, -4.06, 11.79], [-10.64, -5.84, 11.79], [-4.26, -1.96, 11.7], [-6.38, -0.02, 11.7], [-8.51, -6.05, 13.89], [-2.13, -3.8, 13.87], [-2.12, -0.04, 13.89], [-4.24, -1.87, 13.91], [-10.64, -5.89, 13.89], [-4.25, -3.96, 13.84], [-2.13, -2.11, 15.97], [-4.26, -7.75, 16.04], [-8.48, -4.02, 15.98], [-10.67, -5.87, 16.02], [-4.23, -1.96, 16.07], [-6.37, -0.02, 16.06], [-8.6, -5.82, 18.02], [-10.55, -3.98, 17.91], [-6.31, -7.67, 18.05], [-4.08, -1.93, 18.47], [-10.69, -6.19, 18.16], [-4.17, -3.92, 17.97], [-8.47, -2.17, 31.15], [-6.68, -3.75, 30.75], [-9.12, -3.75, 30.88], [-10.23, -3.75, 29.13], [-8.41, -2.17, 28.77], [-2.31, -2.17, 28.45], [-7.71, -3.75, 27.07], [-10.12, -3.75, 26.72], [-8.27, -2.17, 26.38], [-9.39, -2.17, 25.0], [-7.56, -3.75, 24.68], [-9.97, -3.75, 24.32], [-6.85, -2.16, 22.93], [-9.26, -2.17, 22.63], [-7.4, -3.77, 22.24], [-8.54, -3.76, 20.88], [-6.7, -2.16, 20.55], [-9.11, -2.22, 20.3], [-4.22, -3.75, 31.15], [-10.94, -5.33, 30.75], [-4.87, -5.33, 30.88], [-5.97, -5.33, 29.13], [-4.15, -3.75, 28.77], [-6.56, -3.75, 28.45], [-3.46, -5.33, 27.07], [-5.86, -5.34, 26.72], [-4.02, -3.75, 26.38], [-5.14, -3.75, 25.0], [-3.31, -5.33, 24.66], [-5.71, -5.34, 24.3], [-2.61, -3.76, 22.95], [-5.01, -3.75, 22.6], [-3.19, -5.33, 22.22], [-4.3, -5.33, 20.66], [-2.48, -3.72, 20.68], [-4.91, -3.7, 20.2], [-4.22, -6.92, 31.15], [-6.68, -0.59, 30.75], [-0.61, -0.59, 30.88], [-1.72, -0.59, 29.13], [-4.15, -6.92, 28.77], [-6.56, -6.92, 28.45], [-7.71, -0.59, 27.07], [-1.61, -0.59, 26.72], [-4.02, -6.92, 26.38], [-5.14, -6.92, 25.0], [-7.56, -0.58, 24.66], [-1.45, -0.58, 24.31], [-11.11, -6.9, 22.92], [-5.0, -6.91, 22.58], [-7.41, -0.57, 22.21], [-8.54, -0.62, 20.81], [-10.96, -6.88, 20.53], [-4.88, -7.05, 20.07], [-8.47, -5.33, 31.15], [-6.68, -6.92, 30.75], [-9.12, -6.92, 30.88], [-10.23, -6.92, 29.13], [-8.41, -5.34, 28.77], [-10.82, -5.33, 28.45], [-7.71, -6.92, 27.07], [-10.12, -6.92, 26.72], [-8.27, -5.33, 26.38], [-9.39, -5.33, 25.0], [-7.56, -6.92, 24.66], [-9.97, -6.91, 24.3], [-6.85, -5.34, 22.93], [-9.25, -5.34, 22.61], [-7.41, -6.92, 22.22], [-8.55, -6.91, 20.79], [-6.72, -5.37, 20.5], [-9.12, -5.28, 20.25], [-4.22, -0.59, 31.15], [-2.43, -2.17, 30.75], [-4.87, -2.17, 30.88], [-5.97, -2.17, 29.13], [-4.15, -0.59, 28.77], [-6.56, -0.59, 28.45], [-3.46, -2.17, 27.07], [-5.86, -2.17, 26.72], [-4.02, -0.59, 26.38], [-5.14, -0.59, 25.0], [-3.3, -2.17, 24.66], [-5.71, -2.16, 24.3], [-2.59, -0.58, 22.94], [-5.0, -0.58, 22.58], [-3.19, -2.16, 22.26], [-4.3, -2.16, 20.82], [-2.46, -0.63, 20.59], [-4.89, -0.54, 20.11]], "largest_force_eV_per_A": 0.052}, "run_times": ["structure search with the learned potential PET-MAD and D3 (162 atoms): 195 s on 16 vCPUs (AMD EPYC).", "r²SCAN+rVV10 relaxation of a slab in our DFT code, 3 runs (72 to 162 atoms): 96 to 431 s each on 16 vCPUs (AMD EPYC, Intel Xeon).", "r²SCAN+rVV10 single point of a slab in our DFT code, 3 runs (72 to 162 atoms): 47 to 208 s each on 16 vCPUs (AMD EPYC)."]}